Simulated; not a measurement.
{"formula": "Tl2MgNp3O12", "space_group": "P-1", "property": "orbital make-up of the electronic states", "method": {"name": "r²SCAN+U (U = 1 eV on Np), with Löwdin's projections of the states", "program": "dft", "known_error": "We haven't tested it with a U on an f shell, and without a U another choice of orbitals often changes a share by 10 to 60% of itself, and typically moves a centre by 0.1 eV, or by 0.3 for an early metal's d and 0.7 for a metal's p."}, "notes": ["The DFT code projects the states on free atoms' orbitals, made orthogonal by Löwdin's method, and our own script averages over energy, so counts and shares are approximate.", "A shell's centre is the mean energy of the middle 80% of its filled states, over all its element's atoms, and its marks are the means around their 10% and 90% points. Its count includes its share of the bonds, so a formally empty shell has one too.", "What a shell has below the lowest energy that is counted, as in the 2s bands of N, O and F, is left out, so its count can be short.", "Energies are from the valence-band top, and states are counted down to −12 eV, or −17 for Tl 6s. A shell may have gaps between its marks, so its centre is a mean and needn't be a level. Weight in a distant band can pull a mark far out, and the centre too.", "The U lowers the filled states of the shell that it acts on and raises the empty ones, so these figures depend on its size.", "In reality the 5f states of Np are much changed by spin–orbit coupling and by correlation, which are left out, so their figures are only a rough guide.", "The shares of the highest filled and the lowest empty state are means over any states that are degenerate with them. Those within 0.3 eV can differ, since a flatter band nearby can outweigh that state.", "The rest of the states lies in shells that aren't named, such as most elements' outer s, or in no orbital, as between the atoms. Most metals' empty p shells aren't projected on, so their neighbours' counts and shares take in part of that weight.", "The d shell of Np is wide enough to take in part of the neighbours' states, so its weight in the filled states can be too high.", "These states are calculated without spin–orbit coupling, which would split Tl 6p.", "The remaining notes are on the crystal's structure and ground state.", "The ground state's moments on neptunium are the spins alone, without the orbital moments that spin–orbit coupling brings. The real moments on neptunium, and their order, may be quite different, or they may vanish.", "With spin–orbit coupling a gap in r²SCAN+U is usually too narrow, so it needn't be nearer the real one than the gap without.", "r²SCAN+U can choose the wrong magnetic order, or give one to a crystal that really has none.", "With a U, an order of the f orbitals can distort a crystal far more than it really does."], "caution": "The crystal's structure or ground state is in some doubt; see the notes after the results.", "structure": {"cell": {"a": 7.389, "b": 7.401, "c": 7.465, "alpha": 64.67, "beta": 64.7, "gamma": 64.91}, "sites": [["Tl", "2i", 0.4914, 0.6586, 0.7026], ["Mg", "1a", 0, 0, 0], ["Np", "1b", 0, 0, 0.5], ["Np", "1c", 0, 0.5, 0], ["Np", "1d", 0.5, 0, 0], ["O", "2i", 0.0555, 0.0574, 0.6855], ["O", "2i", 0.0692, 0.6849, 0.0497], ["O", "2i", 0.0719, 0.6624, 0.7026], ["O", "2i", 0.2987, 0.9364, 0.344], ["O", "2i", 0.3138, 0.9472, 0.9315], ["O", "2i", 0.3355, 0.3139, 0.9428]], "relaxed_in": "r²SCAN+U (U = 1 eV on Np)", "starting_structure": "a calculated one from the Alexandria database"}, "values": {"filled_shells": {"Tl 6s": {"electrons_per_atom": 1.9, "centre_eV": -3.24, "lower_mark_eV": -5.0, "upper_mark_eV": -1.5}, "Tl 6p": {"electrons_per_atom": 0.4, "centre_eV": -2.75, "lower_mark_eV": -4.6, "upper_mark_eV": -0.8}, "Np 6d": {"electrons_per_atom": 1.7, "centre_eV": -3.67, "lower_mark_eV": -4.9, "upper_mark_eV": -2.2}, "Np 5f": {"electrons_per_atom": 3.5, "centre_eV": -2.08, "lower_mark_eV": -3.5, "upper_mark_eV": -0.4}, "O 2p": {"electrons_per_atom": 4.5, "centre_eV": -2.52, "lower_mark_eV": -4.4, "upper_mark_eV": -0.7}}, "shares_within_0.3_eV_of_the_valence_band_top_percent": {"Np 5f": 63, "O 2p": 31, "Tl 6s": 2, "Tl 6p": 1, "the rest": 4}, "shares_within_0.3_eV_of_the_conduction_band_bottom_percent": {"Np 5f": 98, "O 2p": 2}, "shares_of_the_highest_filled_state_percent": {"O 2p": 65, "Np 5f": 20, "Tl 6s": 5, "Tl 6p": 2, "the rest": 9}, "shares_of_the_lowest_empty_state_percent": {"Np 5f": 99}, "other_spins_edge_below_the_valence_band_top_eV": 0.11, "other_spins_edge_above_the_conduction_band_bottom_eV": 0.01, "top_and_bottom_have_opposite_spins": false}, "ground_state": {"method": "r²SCAN+U", "program": "dft", "energy_above_hull_meV_per_atom": 98, "magnetic_order": "ferromagnetic", "kind_of_order_is_decided_in_this_method": false}, "notes_on_the_results": {"notes": ["The remaining notes are on the crystal's structure and ground state.", "The crystal's relaxation moved far from the starting structure.", "The crystal's relaxation began in space group R-3m with 18 atoms in the primitive cell, and didn't keep that symmetry.", "The magnetic order is undecided, since the lowest states are too close to rank with confidence. The spins lie 7.4 Å or more apart and hardly couple, so they would be paramagnetic at all but the lowest temperatures.", "The gap depends on the order: in r²SCAN+U and on the same k-points, another state, with opposed spins and no net moment, has a gap that is 0.05 eV wider.", "The electrons with a U may settle in several states, and this is the lowest that a search found in this cell."]}, "run_times": {"this_property": ["r²SCAN+U single point with density of states (18 atoms, 4×4×4 k-mesh, 9×9×9 k-mesh for the density of states, spin-polarised): 9.0 min on 16 vCPUs (Intel Xeon)."]}}